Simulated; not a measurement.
{"formula": "Na3Sc3HfO8", "space_group": "R-3m", "property": "refractive index and optical absorption", "method": {"name": "r²SCAN by independent particles, moved to HSE06's gap, without excitons, local fields, phonons or spin–orbit coupling", "program": "dft", "known_error": "In our tests on 54 crystals with direct gaps over 1.2 eV, it missed the refractive index measured below the gap by 3% on average, while Abbe numbers were about a quarter too high, and absorption near the edge was often only half the measured."}, "notes": ["The remaining notes are on the crystal's structure and ground state.", "The gap in r²SCAN is typically 20 to 30% too narrow, by our tests."], "structure": {"cell": {"a": 6.332, "c": 16.424}, "sites": [["Na", "9d", 0.5, 0, 0.5], ["Sc", "9e", 0.5, 0, 0], ["Hf", "3a", 0, 0, 0], ["O", "6c", 0, 0, 0.2668], ["O", "18h", 0.1624, 0.8376, 0.0653]], "relaxed_in": "r²SCAN", "starting_structure": "a calculated one from the Alexandria database"}, "values": {"refractive_index_at_long_wavelengths": 1.83, "electronic_permittivity": 3.36, "refractive_index_at_589_nm": 1.86, "refractive_index_at_589_nm_by_polarisation": {"across c": 1.91, "along c": 1.77}, "birefringence_at_long_wavelengths": 0.132, "birefringence_at_589_nm": 0.141, "abbe_number": 42, "onset_of_direct_absorption_at_1_per_μm_eV": 6.33, "onset_above_band_gap_eV": 0.56, "onset_of_direct_absorption_at_10_per_μm_eV": 6.54, "direct_absorption_at_589_nm_per_μm": 0, "efficiency_of_an_ideal_solar_cell_0.5_μm_thick_by_direct_absorption_percent": 0.0}, "ground_state": {"method": "r²SCAN", "program": "dft", "energy_above_hull_meV_per_atom": 44, "magnetic_order": "none"}, "notes_on_the_results": {"notes": ["Every transition is moved up by 1.21 eV, which makes the least direct gap 5.81 eV, as in HSE06. The band gap in HSE06 is 5.77 eV, and without phonons nothing is absorbed between the two.", "The transition across r²SCAN's least direct gap, at Γ, is weak: its Kane energy 2|p|²/m is 0.05 eV, as a mean over polarisations (0.07 across c and 0.00 along c). That is summed over the 2 transitions within about 0.03 eV of the lowest. The first transition at that point whose mean Kane energy is 1 eV or more lies 0.76 eV higher.", "Direct absorption that is under 1 per μm, but can still matter in a thick piece, begins at the least direct gap of 5.81 eV.", "Some polarisation reaches 1 per μm at 6.18 eV, and at 6.40 eV all of them do, a spread of 0.23 eV. By axis, it is first reached at 6.40 eV across c and 6.18 eV along c.", "Up to 13 eV, the mean ε₂, smoothed by 0.1 eV, has peaks of 6.2 at 7.0 eV and 7.0 at 10.0 eV.", "The onsets share the error of HSE06's gap. In our tests on crystals other than halides to which it gave 4 to 6 eV, HSE06 missed 14 measured band gaps by 0.4 eV on average, nearly always too narrow, and 28 edges of absorption by as much, either way."]}, "run_times": {"this_property": ["HSE06 single point with band energies (15 atoms, 3×3×3 k-mesh, bands at 4 k-points): 8 s on 16 vCPUs (AMD EPYC).", "r²SCAN single point with independent-particle optics (15 atoms, 108 k-points, 130 bands, k·p interpolation between the k-points): 57 s on 4 vCPUs (Intel Xeon).", "r²SCAN single point with independent-particle optics (15 atoms, 108 k-points, 1 k-point for the optics, 48 empty bands): 19 s on 4 vCPUs (Intel Xeon).", "Together these used 7.2 vCPU-minutes."]}}